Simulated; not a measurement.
{"formula": "Sr5Mn2N6", "space_group": "C2/c", "property": "surface energy and band edges", "of": {"face": "(1 1 -1)", "termination": "Sr (out of SrN), with N (out of SrN) at 0.47 Å and Sr at 1.10 Å beneath it as cut"}, "method": {"name": "r²SCAN on a slab, with HSE06 for the band edges that are marked so", "program": "dft", "known_error": "Magnets with a gap are untested, and on ten faces of other crystals ionisation energies were on average 0.8 eV too low in r²SCAN and 0.4 eV off in HSE06, and up to 1.7 and 1.1 too low."}, "notes": ["The slab was started in the crystal's magnetic order, and no other was tried at the face.", "The band edges are the crystal's own, and leave out the face's states in the gap.", "The moments are sizes, for each element's outermost atoms, however deep those lie. Each is within a sphere whose radius is about 0.4 of its atom's shortest bond, so a change in that bond at the face changes the value by that alone.", "The cut isn't flat, but goes round some atoms.", "The cut breaks 16.9 Sr–N (2.55 to 3.12 Å) bonds per nm², for the two new faces together.", "The slab's atoms weren't shaken in DFT, so any distortion that orders the orbitals at the face may have been missed. In our tests with a U on six faces whose ions have a choice of orbitals, shaking lowered two surface energies, by 12 and 23%.", "The slab is bare and stoichiometric. A learned potential (PET-OMat) chose its cut and starting positions, from which r²SCAN relaxed it, with its middle held. A reconstruction may have been missed.", "The remaining notes are on the crystal's structure and ground state.", "r²SCAN can choose the wrong magnetic order, or give one to a crystal that really has none."], "caution": "Some of these results are doubtful; see the notes after them.", "values": {"surface_energy_J_per_m2": 0.8, "ionisation_energy_eV": 2.98, "electron_affinity_eV": 2.55, "ionisation_energy_hse06_eV": 3.84, "electron_affinity_hse06_eV": 2.33, "gap_at_face_eV": 0.03, "filled_surface_states_above_valence_top_eV": 0.4, "tensile_surface_stress_averaged_over_directions_N_per_m": 0.3, "outer_atoms_move_out_from_slab_middle_A": {"Sr": 0.07}, "moment_within_spheres_of_topmost_atoms_μB": {"Mn": 1.09}, "their_moment_within_spheres_in_the_crystal_μB": {"Mn": 1.83}}, "structure": {"cell": {"a": 10.217, "b": 6.693, "c": 13.211, "beta": 101.85}, "sites": [["Sr", "4e", 0, 0.1236, 0.25], ["Sr", "8f", 0.0636, 0.2358, 0.9972], ["Sr", "8f", 0.1587, 0.4052, 0.7163], ["Mn", "8f", 0.2281, 0.3878, 0.4332], ["N", "8f", 0.062, 0.4546, 0.374], ["N", "8f", 0.1494, 0.0434, 0.6424], ["N", "8f", 0.2182, 0.0619, 0.4335]], "relaxed_in": "r²SCAN", "starting_structure": "a calculated one from the Materials Project", "slab": {"atoms": 78, "thickness_A": 16.0, "surface_cell": {"a": 6.11, "b": 13.57, "gamma": 89.3}}}, "ground_state": {"method": "r²SCAN", "program": "dft", "energy_above_hull_meV_per_atom": 50, "magnetic_order": "antiferromagnetic"}, "notes_on_the_results": {"notes": ["The surface stress isn't converged with thickness: a thinner slab gives 0.1 N/m.", "The remaining notes are on the crystal's structure and ground state.", "Against the structure on which the magnetic orders were first compared, the lowest one's relaxation strains the crystal by up to 2.5% and shifts atoms by up to 0.14 Å.", "Without a U, the gap in r²SCAN of a compound with moments on an open d shell can be several times too narrow."]}, "run_times": {"this_property": ["The learned potential PET-OMat, first guess at the structure, which DFT may not use (26 atoms): 11 s on 4 vCPUs (Intel Xeon).", "The learned potential PET-OMat, screening and relaxations of candidate slabs, 5 runs: from 16 s (at most 96 atoms) to 7.2 min (at most 96 atoms, 12 faces) on 16 vCPUs (AMD EPYC), summing to 20 min.", "r²SCAN relaxation in a fixed cell, 3 runs (8 k-points, spin-polarised, cell with vacuum): from 4.2 min (78 atoms, 7 steps) to 13 min (52 atoms, 15 steps) on 16 vCPUs, summing to 24 min.", "r²SCAN single point, 7 runs (spin-polarised): from 69 s (26 atoms, 100 k-points) to 7.3 min (78 atoms, 15 k-points, cell with vacuum) on 16 vCPUs (Intel Xeon), summing to 23 min.", "r²SCAN single point (260 atoms, 5 k-points, spin-polarised, cell with vacuum): 34 min on 32 vCPUs (Intel Xeon).", "r²SCAN single point with band energies, 2 runs (spin-polarised): 14 s (26 atoms, 50 k-points, bands at 1 k-point) and 13 min (78 atoms, 15 k-points, bands at 17 k-points, cell with vacuum) on 16 vCPUs.", "r²SCAN single point with band energies (26 atoms, 18 k-points, bands at 1 k-point, spin-polarised): 50 s on 4 vCPUs (Intel Xeon).", "HSE06 single point with band energies (26 atoms, 18 k-points, bands at 3 k-points, spin-polarised): 59 s on 16 vCPUs (AMD EPYC).", "HSE06 single point (52 atoms, 6 k-points, spin-polarised, cell with vacuum): 8.6 min on 16 vCPUs (Intel Xeon).", "r²SCAN single point, out of memory (260 atoms, 18 k-points, spin-polarised, cell with vacuum): 23 s on 16 vCPUs (Intel Xeon).", "Together these used 42 vCPU-hours.", "These runs were for 3 cuts of its faces together."]}}